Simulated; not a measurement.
{"formula": "Cu2MoSe4", "space_group": "P-42m", "property": "point defect", "of": {"defect": "interstitial H"}, "method": {"name": "r²SCAN+rVV10 supercell at one k-point, searched from several starting structures in PBEsol, corrected for its size, and set against HSE06's band edges", "program": "VASP 6.6.1, with our DFT code for the band edges and the permittivity, and pydefect 0.10.1 for the correction"}, "notes": ["Charges from +1 to −1 were calculated, in a supercell of 56 atoms whose images lie 11.0 Å apart. There, at one mean-value k-point, away from Γ, VASP relaxed eleven defect structures with PBEsol, and then, with r²SCAN+rVV10, the best at each charge that the defect held. A relaxation stops, often at its first step in the second functional, once it is predicted to gain under 4 meV more in the first or 8 meV in the second, and that gain is counted. One that runs out of steps may have up to 50 meV left. The size correction (after Kumagai and Oba) uses a static permittivity of 6.4 to 8.6 by axis.", "H₂ is taken as no richer than at 1000 K and 1 bar, and all else is at 0 K.", "Only its likeliest places were calculated, so a lower one may have been missed. Only the nearest neighbours are listed, so longer bonds may be left out.", "The remaining notes are on the crystal's structure and ground state.", "r²SCAN+rVV10 puts Cu's and Ag's filled d levels too high, so such a compound's gap is typically 0.6 to 1.1 eV too narrow, and can close."], "caution": "Some of these results are doubtful; see the notes after them.", "structure": {"cell": {"a": 5.497, "c": 5.48}, "sites": [["Cu", "2e", 0.5, 0, 0], ["Mo", "1a", 0, 0, 0], ["Se", "4n", 0.2441, 0.2441, 0.2566]], "relaxed_in": "r²SCAN+rVV10", "starting_structure": "a calculated one from the Alexandria database"}, "values": {"host_band_gap_eV": 1.35, "stable_charges": [1, 0], "further_charges_may_be_stable": true, "transition_levels": [{"charges": "+1/0", "above_valence_band_eV": null, "below_conduction_band_eV": null}], "formation_energy_with_fermi_level_at_valence_band_top_eV": {"+1": 0.89, "0": null, "-1": 3.09}, "formation_energy_with_fermi_level_in_mid_gap_eV": null, "growth_for_these_energies": {"favours_the_defect": "most", "chemical_potentials_from_elements_at_0_K_eV": {"H": -0.71}, "in_equilibrium_with": ["H₂ gas at 1000 K and 1 bar"]}, "unpaired_electrons": {"+1": 0, "0": 1}}, "ground_state": {"method": "r²SCAN+rVV10", "program": "our DFT code", "energy_above_hull_meV_per_atom": 45, "magnetic_order": "none"}, "notes_on_the_results": {"notes": ["Aligned by the mean electrostatic potential, HSE06's valence-band top lies 0.35 eV below r²SCAN+rVV10's, and its conduction-band bottom 0.17 eV above r²SCAN+rVV10's, whose gap is 0.83 eV with the supercell's settings. Unless it is said below, a deep level stays put while those edges move, so its depth changes by that edge's shift.", "It isn't known whether the defect can turn negative.", "At a charge of +1, it has 1 Se at 1.47 Å. At a charge of 0 the defect has the localised electron. 47% of its orbital is on one Mo, with 11% on one Se nearby. The Mo's 4 bonds to Se, of 2.34 to 2.50 Å, change by between −0.02 and +0.06 Å.", "At a charge of −1 it or the atoms near it can rearrange, but the best such structure that was found misses being stable by 0.19 eV where it comes nearest: it has 1 Mo at 1.70 Å.", "The following capture's numbers are only for information, and aren't settled, since the energy of one of its two charges isn't. At a charge of 0 the defect can capture a hole from the valence-band top, which frees 0.67 eV. The atoms then move, by 3.0 amu^½ Å in mass-weighted distance, and give 0.10 eV to phonons, so the emission peaks at 0.56 eV. By the forces that set off that motion, the phonons' mean energy is 29 meV, and so the Huang–Rhys factor is 3.6. That makes the band 0.13 eV wide at half its height in the cold, and 0.18 eV at 300 K. The two states' parabolas cross 0.76 eV up, which is the classical barrier to capture without light. Any error in HSE06's gap passes into these energies.", "At a charge of 0 the electron is loosely trapped. In our tests such ones came out up to 1.1 eV deeper than in HSE06, so that charge's energy and levels aren't settled.", "These numbers aren't settled, and are only for information. With the Fermi level at the valence-band top, the formation energy came out at 1.55 eV at a charge of 0. A localised carrier's energy is from an orbital of the distorted cell without it, and moves with its band edge from r²SCAN to HSE06. Counted from the valence-band top, the runs put the level (+1/0) at 0.67 eV. In mid-gap the formation energy came out at 1.55 eV.", "The remaining notes are on the crystal's structure and ground state.", "Another structure of this formula, one built by analogy with a form of Cu₂WSe₄, in space group I-42m, lies 8 meV per atom below the crystal."], "on_the_method": {"known_error": "This sort of defect wasn't checked systematically, but donors' levels deeper than 0.1 eV were 0.4 eV from measured ones on average, and anion vacancies' 0.6 eV; formation energies were 0.5 eV off for Schottky and Frenkel pairs, nearly all in halides, and a like calculation of neutral oxygen vacancies was 0.8 eV off."}}, "run_times": {"this_property": ["Our DFT code, r²SCAN single point, 2 runs (7 atoms): 7 s (54 k-points) and 14 s (250 k-points) on 4 vCPUs (AMD EPYC).", "Our DFT code, r²SCAN single point with band energies, 4 runs (7 atoms): from 11 s (108 k-points, bands at 4 k-points) to 22 s (128 k-points, bands at 99 k-points) on 4 vCPUs, summing to 61 s.", "Our DFT code, HSE06 single point with band energies (7 atoms, 5×5×5 k-mesh, bands at 6 k-points): 60 s on 16 vCPUs (AMD EPYC).", "Our DFT code, r²SCAN DFPT Γ-point phonons, permittivity and Born charges with their ground state (7 atoms, 128 k-points, further k-points of its own for the field's response): 34 s on 16 vCPUs (AMD EPYC).", "pydefect, finite-size charge corrections, 19 runs: 2 to 5 s each on 4 vCPUs, summing to 50 s.", "Its runs, timed or not, include those on the perfect crystal, and any on an element, but not those behind its hull of competing phases."]}}